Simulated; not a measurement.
{"formula": "Mn3FeSi4", "space_group": "R3", "property": "magnetic ground state among collinear orders", "method": {"name": "r²SCAN", "program": "dft", "known_error": "On metals of V to Ni other than oxides and halides in our tests, it told rightly whether a magnet has a net moment or is an antiferromagnet in 82 of 96, made strong magnets' net moments 14% too large on average, and gave moments to 13 of 22 that have no magnetic order. Its competing phases and elements may have used one too. Put on one zero, their energies agreed within 0.13 meV per atom in nine of ten, but about one magnetic run in fifty ended in another state."}, "notes": ["The moments are spins alone, and a site's is that within a sphere whose radius is about 0.4 of its atom's shortest bond.", "A label such as Si1 counts that element's sites, in the structure's order.", "Moments that are too large can reverse the polarisation's sign, as they do in iron.", "r²SCAN puts the magnetic metals Cr, Fe and Co too low in energy beside many of their compounds, so one that has been made can seem unstable, most of all where that element is among its competing phases.", "In our tests r²SCAN made most magnetic metals' net moments too large, a few by over half. A weak moment can be several times too large, and even a large one may not be real."], "caution": "Some of these results are doubtful; see the notes after them.", "structure": {"cell": {"a": 6.421, "c": 7.794}, "sites": [["Mn", "9b", 0.0199, 0.7624, 0], ["Fe", "3a", 0, 0, 0.5158], ["Si", "3a", 0, 0, 0.2274], ["Si", "9b", 0.106, 0.3984, 0.4295]], "relaxed_in": "r²SCAN", "starting_structure": "a calculated one from the Open Quantum Materials Database"}, "values": {"magnetic_order": "ferromagnetic", "kind_of_order_is_decided_in_this_method": true, "net_moment_μB_per_formula_unit": 7.23, "magnetisation_T": 0.91, "site_moments_μB": {"Mn": 2.11, "Fe": 1.57, "Si1": -0.11, "Si2": -0.12}, "spin_polarisation_at_fermi_level_percent": -53, "list_of_orders": [{"order": "parallel spins", "energy_meV_per_magnetic_atom": 0}, {"order": "spins opposed in 1/6 of the Mn–Mn pairs at 2.77 Å and 2/3 of the Fe–Mn pairs at 2.81 Å (1.1 μB on Fe)", "energy_meV_per_magnetic_atom": 64}, {"order": "spins opposed in 1/3 of the Mn–Mn pairs at 2.77 Å and 1/3 of the Fe–Mn pairs at 2.81 Å", "energy_meV_per_magnetic_atom": 74}]}, "ground_state": {"method": "r²SCAN", "program": "dft", "energy_above_hull_meV_per_atom": 21}, "notes_on_the_results": {"notes": ["By their coarse meshes of k-points, the list's energies can be several meV off.", "The polarisation is averaged over about 0.1 eV, and is negative since it favours the minority spin.", "This is the lowest state found from 16 collinear starts. The list's distances and energies, per Mn or Fe atom, are from rougher runs with fewer k-points, on the structure relaxed from parallel spins. With the two compared states relaxed and with the full k-points, the best other state lies 55 meV per Mn or Fe atom higher. The list leaves out further states, from +89 up."]}}